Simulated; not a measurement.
{"material": "amorphous SiO₂/largely crystalline HfO₂ with an oxide layer of 50% Ba and 50% Mg", "family": "dipole layers between amorphous silica and largely crystalline hafnia", "design": {"dopant": "Ba", "codopant": "Mg", "share": 50}, "added_cations_1e14_per_cm2": {"Ba": 3.63, "Mg": 3.63}, "method": "Learned potentials made this structure. NEP89 quenched the two films, and PET-MAD relaxed them, and then, with every mass set to 25 u, melted the middle of the stack at 5000 K, held it at 3200 K for 4.5 ps, cooled it to 1400 K in 9 ps and then to 100 K, and relaxed it. r²SCAN at 500 eV (PAW, Γ point, dipole correction) then relaxed it for up to 12 steps, towards 0.12 eV/Å. Atoms tagged 0 stayed where the potentials put them, and those tagged 2 moved as one body. The undoped stacks' and crystalline oxides' values were calculated beforehand in the DFT code, with the same PAW files. A threshold shift is the vacuum step of a blank, which is the same stack with a layer of HfO₂, less this stack's.", "check_against_measurements": "This method missed its check: for six elements, differences between mean shifts were 0.32 V off, where 0.25 was allowed and predicting no change gives 0.44. That supports a large change's direction, and not its size. The other quantities are unchecked. No measured shift was compared for Ba.", "limits": "There is no silicon channel, gate metal or fixed charge, and the layer was put at the interface by hand. The potentials have no explicit long-range electrostatics. PET-MAD's energies favour large dipoles more than r²SCAN's do, so it probably exaggerates differences between layers. The slab's free faces can set its gap. The melt's height is fixed by an assumed volume for each oxide, which the added thickness mostly repeats.", "note": "This is one small glass. Its step scatters from glass to glass by 0.6 to 1.2 V, depending on the layer, so only the mean of many is a prediction. A state's shares are as the DFT code divides it among the atoms, and another division would give other shares.", "zero_of_the_shifts": "The blank only adds HfO₂ to HfO₂, which should shift nothing, yet its vacuum step lies 0.26 ± 0.05 V from that of the stack with no layer, for an unknown cause. So the zero of these shifts is unsure by about that much, and those from the blank were mostly more negative than the measured ones.", "threshold_shift_of_all_cells_V": {"mean": -0.983, "standard_error": 0.074, "cells": 128, "mean_from_the_stack_with_no_layer": -0.718}, "r2SCAN": {"vacuum_step_hafnia_less_silica_eV": -1.407, "slab_gap_eV": 4.275, "highest_filled_state_shares": {"Si": 0.01, "O": 0.93, "Hf": 0.02, "Ba": 0.03, "Mg": 0.02}, "lowest_empty_state_shares": {"Si": 0.0, "O": 0.39, "Hf": 0.61, "Ba": 0.0, "Mg": 0.0}, "threshold_shift_V": -0.615, "largest_force_left_eV_per_angstrom": 0.093, "dopants": {"Ba": {"effective_coordination_number": 6.9, "oxygen_bond_angstrom": 2.81, "share_of_its_oxygens_on_Si": 0.5, "share_of_its_oxygens_on_Hf": 0.67}, "Mg": {"effective_coordination_number": 3.93, "oxygen_bond_angstrom": 1.989, "share_of_its_oxygens_on_Si": 0.43, "share_of_its_oxygens_on_Hf": 0.57}}, "Si_O_Si_bridges": 41, "oxygens_on_one_Si": 14, "O_O_bonds": 0}, "structure_from_the_learned_potentials": {"cell_angstrom": [10.5, 10.5, 29.0], "elements": "Si O Si O Si O Si Si O O O Si O Si O O O Si O O O O Si O Si O O O O Si O O O O O O Si Si Si Si Si O O O O O Si O O O O O O O O O Si O O O Si Si O O O Si O Si O O Si Si O O Hf Hf O O Hf O Hf O O O O Hf Hf O Hf O Hf O O Hf O O O O O Hf O Hf O O O O Hf O O O O Hf O O Hf O O Hf Hf O O Hf O Hf Hf O Hf O O O Hf O O O Hf O O O O O O Hf Hf O Ba O O O O O O O Mg Mg Mg Ba Ba O Mg Ba", "tags": "0101000011111101111111011001100100101110100001111000001000010100110100101212211221211221122211122111212111112212111122111222121212212212221212221111111111111111", "positions_angstrom": [[3.743, 9.258, 7.316], [1.047, 2.184, 11.484], [0.996, 9.025, 6.474], [3.631, 1.731, 10.899], [5.669, 6.847, 7.482], [3.729, 0.395, 7.529], [1.188, 6.043, 6.155], [9.689, 3.949, 5.923], [8.034, 3.896, 12.45], [2.459, 3.238, 13.46], [5.495, 7.329, 12.016], [8.702, 1.329, 9.37], [1.447, 8.403, 10.754], [0.912, 3.019, 12.866], [6.398, 7.084, 8.907], [7.952, 2.687, 15.03], [2.998, 5.803, 12.351], [7.035, 7.644, 12.244], [0.393, 4.716, 9.915], [8.613, 2.732, 10.18], [2.421, 5.42, 14.959], [0.736, 4.657, 12.748], [3.985, 4.706, 6.276], [4.639, 9.776, 17.944], [5.338, 9.829, 16.388], [5.349, 4.508, 5.35], [6.988, 3.467, 7.184], [7.014, 4.966, 10.283], [8.205, 3.763, 18.054], [10.188, 5.199, 8.589], [9.614, 4.097, 7.55], [1.801, 0.257, 9.718], [8.946, 6.193, 8.873], [3.477, 3.138, 6.514], [1.624, 8.356, 13.621], [4.702, 2.614, 8.596], [2.24, 4.945, 13.465], [8.718, 10.186, 12.026], [4.572, 2.874, 10.191], [4.295, 1.884, 7.212], [7.464, 3.548, 10.994], [2.595, 9.152, 6.166], [4.532, 5.652, 7.526], [8.241, 4.316, 5.218], [0.747, 9.041, 8.085], [3.904, 4.316, 10.44], [1.224, 9.08, 12.265], [8.794, 0.123, 10.468], [10.111, 9.419, 12.407], [8.18, 1.117, 6.18], [0.695, 7.567, 5.807], [9.844, 1.242, 8.189], [0.072, 10.287, 5.986], [0.232, 5.026, 5.337], [2.123, 10.47, 12.266], [2.716, 5.594, 5.751], [6.854, 4.629, 6.032], [5.634, 1.477, 6.399], [7.288, 1.22, 8.59], [6.027, 2.757, 10.935], [9.772, 1.103, 6.538], [9.045, 1.639, 14.376], [5.046, 8.304, 6.979], [3.22, 8.6, 8.709], [7.505, 9.212, 12.526], [7.613, 6.38, 9.721], [6.85, 6.189, 6.542], [1.787, 9.165, 9.335], [0.929, 5.877, 7.766], [10.278, 2.436, 5.739], [2.183, 1.068, 11.065], [7.044, 1.832, 7.094], [8.881, 5.454, 15.381], [3.083, 3.066, 21.769], [7.515, 1.999, 17.069], [1.835, 6.557, 23.356], [5.938, 4.812, 23.78], [5.805, 2.846, 17.487], [3.298, 10.146, 19.506], [0.688, 4.808, 23.782], [1.835, 3.06, 23.356], [1.055, 3.489, 19.291], [8.333, 3.059, 21.77], [4.135, 1.372, 20.125], [9.388, 0.524, 15.507], [9.746, 8.308, 22.252], [7.085, 3.06, 23.356], [1.97, 8.565, 19.485], [2.902, 2.938, 19.449], [0.69, 8.308, 23.776], [4.497, 8.312, 22.251], [5.612, 10.061, 21.966], [4.179, 6.624, 17.951], [0.555, 0.568, 16.993], [1.876, 0.897, 15.608], [0.69, 1.31, 23.779], [8.332, 6.563, 21.769], [7.23, 8.449, 19.597], [9.438, 4.956, 20.16], [7.397, 4.745, 14.138], [3.131, 4.813, 23.728], [5.162, 4.671, 17.837], [0.361, 6.556, 21.966], [3.359, 3.684, 17.632], [2.052, 0.892, 18.556], [6.66, 6.044, 18.71], [5.69, 7.936, 18.465], [9.978, 2.165, 17.519], [0.363, 3.06, 21.966], [3.081, 10.059, 21.768], [1.406, 6.264, 18.513], [9.748, 4.808, 22.253], [9.646, 1.237, 20.193], [4.177, 9.577, 15.312], [9.615, 3.065, 19.366], [4.4, 8.247, 20.079], [8.382, 1.313, 23.727], [1.834, 10.058, 23.353], [0.407, 8.044, 18.295], [6.268, 8.467, 16.574], [6.123, 5.199, 16.158], [9.748, 1.31, 22.252], [5.939, 1.31, 23.781], [7.083, 6.561, 23.355], [8.534, 10.088, 19.634], [3.132, 8.31, 23.726], [2.974, 6.641, 19.601], [3.131, 1.312, 23.721], [10.41, 2.461, 13.98], [8.379, 4.811, 23.724], [4.497, 4.811, 22.252], [4.023, 4.76, 19.941], [8.382, 8.311, 23.728], [8.331, 10.062, 21.77], [8.388, 6.619, 19.696], [5.611, 3.06, 21.967], [3.082, 6.56, 21.769], [5.94, 8.313, 23.779], [9.79, 9.801, 18.119], [0.359, 10.059, 21.966], [7.994, 7.306, 10.974], [4.499, 1.31, 22.25], [7.085, 10.06, 23.357], [5.611, 6.562, 21.965], [9.165, 8.154, 15.026], [9.246, 6.822, 17.847], [6.19, 0.639, 16.059], [7.425, 0.781, 18.606], [9.708, 8.19, 20.122], [5.516, 4.709, 13.509], [1.046, 8.893, 16.571], [7.496, 6.795, 13.563], [2.064, 5.09, 10.676], [4.895, 5.451, 11.771], [2.249, 9.537, 15.073], [0.693, 4.562, 16.622], [4.095, 2.252, 15.281], [8.542, 0.978, 12.982], [7.932, 5.448, 17.037], [4.564, 6.961, 14.614]]}, "structure_after_r2SCAN": {"cell_angstrom": [10.5, 10.5, 29.0], "elements": "Si O Si O Si O Si Si O O O Si O Si O O O Si O O O O Si O Si O O O O Si O O O O O O Si Si Si Si Si O O O O O Si O O O O O O O O O Si O O O Si Si O O O Si O Si O O Si Si O O Hf Hf O O Hf O Hf O O O O Hf Hf O Hf O Hf O O Hf O O O O O Hf O Hf O O O O Hf O O O O Hf O O Hf O O Hf Hf O O Hf O Hf Hf O Hf O O O Hf O O O Hf O O O O O O Hf Hf O Ba O O O O O O O Mg Mg Mg Ba Ba O Mg Ba", "tags": "0101000011111101111111011001100100101110100001111000001000010100110100101212211221211221122211122111212111112212111122111222121212212212221212221111111111111111", "positions_angstrom": [[3.743, 9.258, 7.316], [1.164, 2.269, 11.449], [0.996, 9.025, 6.474], [3.705, 1.674, 10.897], [5.669, 6.847, 7.482], [3.729, 0.395, 7.529], [1.188, 6.043, 6.155], [9.689, 3.949, 5.923], [8.063, 3.915, 12.415], [2.465, 3.408, 13.475], [5.52, 7.327, 12.012], [8.703, 1.333, 9.358], [1.449, 8.419, 10.732], [0.957, 3.122, 12.815], [6.398, 7.084, 8.907], [8.021, 2.69, 14.953], [3.008, 5.887, 12.248], [7.056, 7.651, 12.239], [0.412, 4.698, 9.896], [8.641, 2.738, 10.159], [2.346, 5.683, 14.851], [0.73, 4.752, 12.657], [3.985, 4.706, 6.276], [4.786, 9.835, 17.79], [5.468, 9.881, 16.234], [5.349, 4.508, 5.35], [6.988, 3.467, 7.184], [7.013, 4.951, 10.25], [8.283, 3.804, 17.981], [10.188, 5.199, 8.589], [9.614, 4.097, 7.55], [1.813, 0.274, 9.709], [8.946, 6.193, 8.873], [3.477, 3.138, 6.514], [1.602, 8.383, 13.583], [4.702, 2.614, 8.596], [2.21, 5.112, 13.389], [8.717, 10.196, 11.987], [4.611, 2.848, 10.196], [4.295, 1.884, 7.212], [7.489, 3.548, 10.973], [2.595, 9.152, 6.166], [4.532, 5.652, 7.526], [8.241, 4.316, 5.218], [0.747, 9.041, 8.085], [3.926, 4.275, 10.457], [1.22, 9.105, 12.223], [8.796, 0.112, 10.428], [10.111, 9.427, 12.355], [8.18, 1.117, 6.18], [0.695, 7.567, 5.807], [9.844, 1.242, 8.189], [0.072, 10.287, 5.986], [0.232, 5.026, 5.337], [2.118, 10.492, 12.253], [2.716, 5.594, 5.751], [6.854, 4.629, 6.032], [5.634, 1.477, 6.399], [7.288, 1.22, 8.59], [6.068, 2.729, 10.929], [9.772, 1.103, 6.538], [9.113, 1.655, 14.284], [5.046, 8.304, 6.979], [3.22, 8.6, 8.709], [7.508, 9.226, 12.479], [7.612, 6.373, 9.716], [6.85, 6.189, 6.542], [1.792, 9.182, 9.324], [0.929, 5.877, 7.766], [10.278, 2.436, 5.739], [2.224, 1.084, 11.049], [7.044, 1.832, 7.094], [9.031, 5.415, 15.273], [3.254, 3.13, 21.616], [7.621, 2.031, 16.982], [2.005, 6.622, 23.202], [6.108, 4.877, 23.626], [5.901, 2.854, 17.402], [3.463, 10.215, 19.349], [0.858, 4.873, 23.629], [2.006, 3.125, 23.202], [1.197, 3.502, 19.123], [8.503, 3.124, 21.617], [4.292, 1.429, 19.976], [9.535, 0.528, 15.367], [9.917, 8.372, 22.098], [7.255, 3.125, 23.203], [2.15, 8.615, 19.343], [3.05, 2.981, 19.292], [0.861, 8.373, 23.623], [4.668, 8.377, 22.098], [5.782, 10.126, 21.813], [4.367, 6.668, 17.807], [0.68, 0.626, 16.854], [2.005, 1.01, 15.484], [0.86, 1.375, 23.625], [8.502, 6.628, 21.616], [7.41, 8.495, 19.448], [9.623, 5.021, 20.013], [7.453, 4.775, 14.114], [3.301, 4.878, 23.575], [5.344, 4.698, 17.768], [0.531, 6.621, 21.813], [3.51, 3.77, 17.496], [2.2, 0.954, 18.419], [6.84, 6.112, 18.574], [5.862, 8.0, 18.323], [10.035, 2.197, 17.397], [0.533, 3.125, 21.812], [3.252, 10.124, 21.615], [1.595, 6.319, 18.362], [9.918, 4.873, 22.099], [9.794, 1.289, 20.049], [4.296, 9.637, 15.167], [9.737, 3.119, 19.254], [4.58, 8.315, 19.926], [8.552, 1.378, 23.574], [2.004, 10.123, 23.2], [0.589, 8.101, 18.161], [6.384, 8.514, 16.417], [6.298, 5.187, 16.056], [9.918, 1.375, 22.099], [6.11, 1.375, 23.628], [7.254, 6.626, 23.201], [8.695, 10.137, 19.488], [3.302, 8.375, 23.573], [3.154, 6.709, 19.445], [3.302, 1.377, 23.568], [10.445, 2.52, 13.883], [8.549, 4.876, 23.571], [4.668, 4.876, 22.099], [4.21, 4.815, 19.801], [8.553, 8.376, 23.575], [8.502, 10.126, 21.617], [8.569, 6.686, 19.546], [5.782, 3.125, 21.814], [3.253, 6.625, 21.616], [6.111, 8.378, 23.625], [9.954, 9.847, 17.991], [0.529, 10.124, 21.813], [8.01, 7.275, 10.978], [4.67, 1.375, 22.097], [7.256, 10.125, 23.204], [5.781, 6.627, 21.811], [9.499, 8.03, 14.843], [9.441, 6.86, 17.7], [6.324, 0.688, 15.912], [7.533, 0.772, 18.475], [9.894, 8.24, 19.976], [5.542, 4.693, 13.491], [1.23, 8.988, 16.458], [7.529, 6.811, 13.557], [2.102, 5.096, 10.61], [4.905, 5.453, 11.767], [2.374, 9.655, 14.928], [0.838, 4.552, 16.539], [4.296, 2.345, 15.108], [8.562, 1.015, 12.9], [8.102, 5.489, 16.938], [4.652, 6.982, 14.627]]}, "run_times": ["melt and quench of 2 cells with the learned potential PET-MAD, 64 runs (160 atoms): 2,010 to 4,848 s each on 4 vCPUs (AMD EPYC, Intel Xeon).", "r²SCAN relaxation, 128 runs (160 atoms): 110 to 1,041 s each on 16 vCPUs (AMD EPYC, Intel Xeon).", "HSE06 single point, 4 runs (160 atoms): 398 to 559 s each on 16 vCPUs (AMD EPYC)."]}